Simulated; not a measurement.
{"formula": "Ag2Zn3Ga2", "space_group": "C2/m", "property": "Bader charges", "method": {"name": "r²SCAN, with Bader's analysis of the density", "program": "our DFT code", "known_error": "In our tests on over 100 crystals, our DFT code's and VASP's mean charges of an element differed by 0.01 e in the median, and by about 0.3 e at most, in perchlorates, where our DFT code's match a calculation with all the electrons."}, "notes": ["A Bader charge is not an oxidation state: in a salt it's usually smaller, and in an alloy it also counts how the atoms share the space.", "Our own script averages the atoms' charges, and gives any maximum of the density on a bond between two like atoms of a non-metal or metalloid to those atoms.", "Electrons between the atoms, as in an electride, count as an atom's unless the density has a maximum there."], "values": {"mean_charges_e": {"Ag": -0.3, "Zn": 0.13, "Ga": 0.1}, "mean_basin_volumes_Å3": {"Ag": 18.4, "Zn": 14.3, "Ga": 16.5}}, "structure": {"cell": {"a": 8.593, "b": 3.864, "c": 6.792, "beta": 92.69}, "sites": [["Ag", "4i", 0.4273, 0, 0.2757], ["Zn", "2a", 0, 0, 0], ["Zn", "4i", 0.2873, 0, 0.8733], ["Ga", "4i", 0.1405, 0, 0.4128]], "relaxed_in": "r²SCAN", "starting_structure": "a calculated one from the Alexandria database"}, "ground_state": {"method": "r²SCAN", "program": "our DFT code", "energy_above_hull_meV_per_atom": 88, "magnetic_order": "none"}, "run_times": {"this_property": ["Our DFT code, r²SCAN single point with Bader charges (7 atoms, 810 k-points): 9 s on 16 vCPUs (AMD EPYC)."]}}